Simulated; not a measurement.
{"material": "A free film of polar orthorhombic (Pca2₁) Hf0.5Zr0.5O2 with (011) faces, 8 layers of cations thick, at its crystal's own lattice, with 3 × (H2O taken up) on each face of the cell", "series": ["A free film of polar orthorhombic (Pca2₁) Hf0.5Zr0.5O2 with (011) faces, 8 layers of cations thick, at its crystal's own lattice, with both faces ended alike. What changes is the ending.", "A free film of polar orthorhombic (Pca2₁) Hf0.5Zr0.5O2 with (011) faces, 8 layers of cations thick, at its crystal's own lattice, with 3 × (H2O taken up) on each face of the cell. What changes is what cancels the polarisation's bound charge.", "A free film of a compound in the phase polar orthorhombic (Pca2₁) with (011) faces, 8 layers of cations thick, at its crystal's own lattice, with 3 × (H2O taken up) on each face of the cell. What changes is the compound.", "A free film of Hf0.5Zr0.5O2 with faces that come from the fluorite cube's {110}, 8 layers of cations thick, at its crystal's own lattice, with 3 × (H2O taken up) on each face of the cell. What changes is the phase and its face.", "A free film of polar orthorhombic (Pca2₁) Hf0.5Zr0.5O2 with (011) faces, 8 layers of cations thick, at its crystal's own lattice, with n × (H2O taken up) on each face of the cell. What changes is the number n."], "method": "Plane-wave PAW DFT in VASP 6.6.1, with static nuclei and a 600 eV cutoff, on a neutral periodic film of Zr8Hf8O38H12 with 14 Å of vacuum and a dipole correction. It was cut from the crystal's r²SCAN+rVV10 structure (indexed on a cell of 5.248, 5.039 and 5.061 Å at 90.0°, 90.2° and 90.0°), with a face of 5.248 × 7.142 Å at 89.9°. Hf and Zr fill alternate planes, which cross the film. Energies are on a 2×1 k-mesh that is shifted off Γ. Levels are on a 2×2 one with Γ, which can miss a band's edge, and so are HSE06's energies, as differences from r²SCAN+rVV10's. One-shot HSE06 is HSE06's energy and levels on r²SCAN+rVV10's orbitals, without self-consistency. There is no vibrational energy, substrate or electrode. The learned potential PET-MAD, with an electrostatic term of ours, relaxed 1721 arrangements of a face on 2 cuts of the crystal, with the inside held, and then 64 whole films. With its steps, r²SCAN+rVV10 relaxed 4 structures, and this is the lowest that keeps the phase. The others ended +0.02, +0.06 and +0.17 eV from it. No larger cell was searched, and no other phase unless the film fell into it. Every atom was free, with no symmetry. The other functionals' values are single points on that structure and on its crystal's. By our own marks, a film keeps its phase if at most a twentieth of its middle layers' bonds break, as few are new, and as vectors they lie within 0.35 Å of the crystal's on average. A bond that moves by over 1.2 Å counts as broken.", "known_errors": ["r²SCAN+rVV10's adsorption energies of water, with no vibrations, against 10 heats measured on oxides' powders: 39% off on average (our mark is 25%), and 10 are too large in size; the changes between them are 59% off (mark 50%), and 26 of 33 go the right way. This missed our marks.", "r²SCAN+rVV10's adsorption energies of water and ammonia, with no vibrations, against 6 from thermal desorption off single faces of TiO2 and MgO: 24% off on average (our mark is 25%), and 5 are too large in size; the changes between them are 40% off (mark 50%), and 6 of 6 go the right way. This met our marks.", "r²SCAN+rVV10's surface energies with water, against 7 measured on powders: 62% off on average (our mark is 25%), and 0 are too large in size; the changes between them are 92% off (mark 50%), and 13 of 17 go the right way. This missed our marks.", "The crystals' ionisation energies in HSE06, one-shot or self-consistent, against 9 from photoemission on oxides and GaN: 7% off on average (our mark is 10%), and 3 are too large in size; the changes between them are 71% off (mark 50%), and 24 of 27 go the right way. This missed our marks.", "A search with twice the effort, from another seed, found a lower form, by over 0.02 J/m², in 3 of 34 films with an ending or moved ions that keep their phase. The largest gain was 0.09 J/m², or 8% of their mean surface energy.", "The records give the forms so found, but a film with no such start may have missed as much.", "With hydrogen on the faces, the levels depend on which of several nearly tied arrangements is lowest. In 33 of our first 94 watered films with several forms, those within 0.1 eV of each other differed by over 0.5 eV in the vacuum's step, and by up to 1.9 eV, or 30% of an ionisation energy.", "In PBEsol, Quantum ESPRESSO's energies for each area differ from VASP's by 1.1% on average, in 82 of our bare films.", "On average over the 306 of our bare Hf0.5Zr0.5O2 films that had both, one-shot HSE06 differs from self-consistent HSE06 by 0.2% in the energy for each area, +0.05 eV (+0.6%) in the ionisation energy and +0.13 eV (+2.4%) in the gap."], "doubts": ["Some of these results are doubtful; see the notes after them."], "thickness_at_the_crystal's_density_nm": 1.43, "r²SCAN+rVV10_phase": "Of the 81 bonds that its middle has as cut, it has broken 0, and it has made 1 new. As vectors they lie 0.16 Å from the crystal's. The coordination there is 6.5. So it keeps its phase.", "energies": {"about": "The film's energy over that of its crystal and the gases, for the area of its two faces, so it's their mean. The cell takes up 6 H2O, as free molecules at 0 K.", "excess_energy_J_per_m2": {"r²SCAN+rVV10": 0.056, "r²SCAN": -0.01, "PBEsol": -0.074, "LDA": -0.35, "one-shot HSE06": 0.069}, "the_compound's_usual_phase": "monoclinic (P2₁/c)", "the_film's_energy_over_that_phase's_crystal_and_the_gases_meV_per_cation": {"r²SCAN+rVV10": 55.2, "r²SCAN": 51.7, "PBEsol": 33.6, "LDA": -59.1, "one-shot HSE06": 86.3}, "its_own_crystal's_part_of_that_meV_per_cation": {"r²SCAN+rVV10": 38.7, "r²SCAN": 54.6, "PBEsol": 55.2, "LDA": 43.3, "one-shot HSE06": 66.1}, "coverage": "8.00 × (H2O taken up) per nm²", "energy_of_the_change_from_the_bare_film_eV": {"for": "each (H2O taken up)", "r²SCAN+rVV10": -1.543, "r²SCAN": -1.394, "PBEsol": -1.346, "LDA": -1.738, "one-shot HSE06": -1.222, "methods_agree_on_the_sign": "yes"}}, "r²SCAN+rVV10_stress": {"about": "The film's stress beyond its crystal's, as the mean of its two faces. It's positive where a face would shrink, and x is along the cell's first axis.", "excess_stress_N_per_m": {"xx": -1.46, "yy": -1.92, "xy": -0.18}}, "r²SCAN+rVV10_polarisation": {"the_crystal's_bound_charge_by_formal_charges": "0.91 e on each face of the cell (39 μC/cm²), positive on the bottom", "cations'_mean_shift_against_the_anions_along_x_y_and_the_normal_A": {"in_the_crystal": [0.016, 0.204, -0.203], "in_the_film's_middle": [0.019, 0.197, -0.064]}, "about_that_shift": "The film's is the crystal's, plus the mean change in each middle cation's offset from the centre of the 8 anions that are its nearest in the unstrained crystal.", "that_shift_in_the_middle_along_the_crystal's_as_percent_of_it": 64}, "levels_eV": {"the_top's_vacuum_over_the_bottom's": {"r²SCAN+rVV10": 2.3, "r²SCAN": 2.3, "PBEsol": 2.08, "LDA": 2.08}, "about_the_edges": "Against the vacuum beside each face. The film's own edges are its last filled and first empty levels, wherever in the film they lie. The crystal's edges are those of the bulk, placed by the mean potential at the middle layers' cations, so they leave out surface states and confinement.", "the_film's_own_edges": {"r²SCAN+rVV10": {"top": {"ionisation_energy": 6.98, "electron_affinity": 3.96}, "bottom": {"ionisation_energy": 4.68, "electron_affinity": 1.66}, "gap": 3.02}, "one-shot HSE06": {"top": {"ionisation_energy": 7.75, "electron_affinity": 3.47}, "bottom": {"ionisation_energy": 5.46, "electron_affinity": 1.17}, "gap": 4.28}}, "the_crystal's_edges": {"r²SCAN+rVV10": {"top": {"ionisation_energy": 7.82, "electron_affinity": 3.24}, "bottom": {"ionisation_energy": 5.52, "electron_affinity": 0.94}, "gap": 4.58}, "one-shot HSE06": {"top": {"ionisation_energy": 8.57, "electron_affinity": 2.77}, "bottom": {"ionisation_energy": 6.27, "electron_affinity": 0.48}, "gap": 5.79}}, "change_in_the_crystal's_ionisation_energy_from_the_bare_film_as_the_faces'_mean": {"r²SCAN+rVV10": 0.42, "one-shot HSE06": 0.42, "methods_agree_on_the_sign": "yes"}}, "r²SCAN+rVV10_structure": {"about": "Coordinations are Hoppe's effective ones, with their weighted bond lengths. An anion's charge is Bader's, with its hydrogens'. A face's anions are those down to 1.2 Å under its outer layer of cations.", "space_group_within_0.05_A": "P1", "its_cut_leaves_two_like_faces": false, "the_crystal": {"coordination": 6.8, "bond_A": 2.139, "bader_charge_e": 2.67, "anions": ["4 O on 3 cations at 2.11 Å, -1.33 e", "4 O on 4 cations at 2.18 Å, -1.34 e"]}, "layers_of_cations_from_the_top": {"coordination": [6.3, 6.6, 6.6, 6.4, 6.5, 6.5, 6.8, 6.5], "bond_A": [2.121, 2.127, 2.132, 2.122, 2.128, 2.129, 2.137, 2.125], "bader_charge_e": [2.68, 2.67, 2.67, 2.67, 2.67, 2.67, 2.67, 2.67]}, "spacings_between_them_A": [1.82, 1.775, 1.779, 1.82, 1.785, 1.852, 1.635], "their_changes_from_the_crystal's_percent": [2.4, -1.1, 0.1, 1.5, 0.5, 3.2, -8.0], "each_face's_anions_and_any_foreign_ones_inside": {"top": ["2 O on 3 cations at 2.07 Å, -1.29 e", "2 OH on 1 cation at 2.06 Å, -0.66 e", "2 OH on 2 cations at 2.16 Å, -0.70 e", "1 OH2 on 1 cation at 2.34 Å, +0.01 e"], "bottom": ["2 O on 3 cations at 2.09 Å, -1.31 e", "2 OH on 1 cation at 2.11 Å, -0.70 e", "1 OH on 2 cations at 2.19 Å, -0.72 e", "1 OH on 3 cations at 2.26 Å, -0.69 e", "1 OH2 on 1 cation at 2.25 Å, +0.00 e"]}, "cell_A": [[5.248, 0.0, 0.0], [0.018, 7.142, 0.0], [0.0, 0.0, 31.4]], "fractional_positions": {"H": "0.6912 0.5643 0.7767; 0.6358 0.1088 0.7766; 0.2004 0.3990 0.7705; 0.0080 0.2364 0.7611; 0.8205 0.9974 0.7270; 0.1718 0.9311 0.7204; 0.6688 0.7107 0.2873; 0.6414 0.2457 0.2707; 0.4803 0.9213 0.2497; 0.2419 0.7869 0.2424; 0.8481 0.8033 0.2390; 0.0596 0.4704 0.2233", "O": "0.5788 0.6568 0.7649; 0.1950 0.2664 0.7643; 0.7156 0.1786 0.7539; 0.3550 0.9558 0.7173; 0.8630 0.8978 0.7057; 0.2668 0.5009 0.7007; 0.7438 0.4481 0.6946; 0.1272 0.2122 0.6611; 0.6173 0.1425 0.6470; 0.2103 0.7509 0.6454; 0.7186 0.7138 0.6408; 0.3346 0.4647 0.6015; 0.8444 0.3993 0.5919; 0.2560 0.0040 0.5884; 0.7597 0.9624 0.5814; 0.1301 0.7218 0.5452; 0.6259 0.6521 0.5334; 0.2189 0.2506 0.5311; 0.7168 0.2136 0.5263; 0.3484 0.9652 0.4893; 0.8519 0.9080 0.4752; 0.2772 0.5027 0.4733; 0.7734 0.4670 0.4695; 0.1264 0.2209 0.4339; 0.2235 0.7547 0.4172; 0.6158 0.1484 0.4170; 0.7232 0.7128 0.4108; 0.3223 0.4717 0.3680; 0.8531 0.3860 0.3662; 0.2561 0.0183 0.3617; 0.7579 0.9735 0.3497; 0.1551 0.7420 0.3185; 0.6565 0.6185 0.3104; 0.2606 0.2423 0.3006; 0.7620 0.2416 0.2938; 0.7782 0.9027 0.2566; 0.2876 0.9190 0.2475; 0.0572 0.5597 0.2462", "Zr": "0.4557 0.2478 0.7038; 0.9574 0.9770 0.6410; 0.4566 0.7422 0.5912; 0.9636 0.4777 0.5327; 0.4682 0.2404 0.4754; 0.9594 0.9871 0.4141; 0.4636 0.7586 0.3626; 0.0349 0.4790 0.3107", "Hf": "0.5390 0.7028 0.7030; 0.0155 0.4909 0.6500; 0.5179 0.2263 0.5867; 0.0206 0.9960 0.5319; 0.5290 0.7279 0.4732; 0.0239 0.4973 0.4208; 0.5279 0.2338 0.3544; 0.0367 0.0063 0.3021"}}, "notes_on_the_results": {"doubts": ["By formal charges, the crystal's polarisation and any moved ions leave over 11 μC/cm² on each face. So its energy and stress include those of the field and the changed polarisation throughout it, and aren't its faces' own.", "The bare film that its change counts from is only metastable, 0.35 J/m² over one that has left the phase, in r²SCAN+rVV10."]}, "run_times": ["a crystal's r²SCAN+rVV10 relaxation in VASP, with steps from PET-MAD, 5 runs (12 to 24 atoms): 246 to 776 s each on 16 vCPUs (AMD EPYC, Intel Xeon).", "a search of the faces with the learned potential PET-MAD, 6 runs (48 to 66 atoms): 553 to 866 s each on 16 vCPUs (AMD EPYC, Intel Xeon).", "a film's r²SCAN+rVV10 relaxation in VASP, with steps from PET-MAD, 10 runs (48 to 66 atoms): 423 to 2,193 s each on 16 vCPUs (AMD EPYC, Intel Xeon).", "relaxations with the learned potential PET-MAD, 2 runs (48 to 66 atoms): 32 to 83 s each on 8 vCPUs (AMD EPYC, Intel Xeon).", "a film's single points in VASP, in r²SCAN+rVV10, r²SCAN, PBEsol and the LDA, with Bader's charges by critic2, 2 runs (48 to 66 atoms): 595 to 949 s each on 16 vCPUs (AMD EPYC, Intel Xeon).", "a film's one-shot HSE06 single point in VASP, after one in r²SCAN+rVV10, 2 runs (48 to 66 atoms): 780 to 1,242 s each on 16 vCPUs (AMD EPYC).", "a crystal's single points in VASP, in r²SCAN+rVV10, r²SCAN, PBEsol and the LDA, with Bader's charges by critic2 (12 atoms): 135 s on 8 vCPUs (AMD EPYC).", "a crystal's one-shot HSE06 single point in VASP, after one in r²SCAN+rVV10, 3 runs (12 atoms): 174 to 210 s each on 8 vCPUs (AMD EPYC).", "a crystal's single points in VASP, in r²SCAN+rVV10, r²SCAN, PBEsol and the LDA, with Bader's charges by critic2, 2 runs (12 atoms): 169 to 322 s each on 16 vCPUs (AMD EPYC).", "a film's HSE06 single point in VASP, after one in r²SCAN+rVV10 (48 atoms): 4,811 s on 32 vCPUs (AMD EPYC).", "a crystal's HSE06 single point in VASP, after one in r²SCAN+rVV10 (12 atoms): 1,441 s on 32 vCPUs (AMD EPYC).", "a molecule's r²SCAN+rVV10 relaxation in VASP, and its single points in the other functionals (3 atoms): 457 s on 16 vCPUs (AMD EPYC)."]}